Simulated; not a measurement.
{"formula": "CsGeB3O7", "space_group": "Pna2_1", "property": "relaxed structure and ground state", "method": {"name": "r²SCAN", "program": "dft", "in_general": "The crystal is relaxed with density functional theory in a plane-wave PAW code, using r²SCAN, a meta-GGA functional, with spin. DFT starts from a learned potential's guess (PET-MAD or PET-OMat) where that lies near the starting structure, and from the starting structure too where the guess goes far. A few collinear magnetic orders are tried wherever a moment survives, and the relaxation keeps the starting symmetry unless such an order lowers it. All this is at 0 K, for perfectly ordered crystals, without zero-point energy, spin–orbit coupling, a Hubbard U or long-range dispersion forces."}, "values": {"volume_Å3_per_atom": 13.8, "density_g_per_cm3": 3.51, "formation_energy_eV_per_atom": -2.402, "cohesive_energy_eV_per_atom": 5.99, "band_gap_eV": 5.52, "least_direct_gap_eV": 5.52, "magnetic_order": "none"}, "structure": {"cell": {"a": 9.58, "b": 9.855, "c": 7.018}, "sites": [["Cs", "4a", 0.0035, 0.1723, 0], ["Ge", "4a", 0.2275, 0.3891, 0.4876], ["B", "4a", 0.0411, 0.718, 0.9531], ["B", "4a", 0.1517, 0.5644, 0.1919], ["B", "4a", 0.1733, 0.509, 0.8612], ["O", "4a", 0.0744, 0.6741, 0.1477], ["O", "4a", 0.0932, 0.6159, 0.8129], ["O", "4a", 0.1043, 0.8507, 0.9147], ["O", "4a", 0.1095, 0.2625, 0.4307], ["O", "4a", 0.1856, 0.5459, 0.3802], ["O", "4a", 0.1997, 0.4767, 0.0523], ["O", "4a", 0.2356, 0.4222, 0.7346]], "relaxed_in": "r²SCAN", "starting_structure": "a measured one from the Crystallography Open Database", "before_relaxation": {"space_group": "Pna2_1", "cell": {"a": 9.542, "b": 9.823, "c": 7.009}, "sites": [["Cs", "4a", 0.0035, 0.173, 0], ["Ge", "4a", 0.2301, 0.3904, 0.4883], ["B", "4a", 0.0394, 0.7178, 0.9548], ["B", "4a", 0.1524, 0.5646, 0.1914], ["B", "4a", 0.1749, 0.5109, 0.8611], ["O", "4a", 0.0742, 0.6744, 0.1482], ["O", "4a", 0.0919, 0.6163, 0.8131], ["O", "4a", 0.1014, 0.8522, 0.9145], ["O", "4a", 0.1125, 0.2635, 0.432], ["O", "4a", 0.1875, 0.5469, 0.3796], ["O", "4a", 0.2008, 0.4781, 0.0514], ["O", "4a", 0.2386, 0.4247, 0.7342]]}}, "measured": ["Measured at an unlisted temperature: a = 9.542 Å, b = 9.823 Å and c = 7.009 Å (Kong et al., Inorganic Chemistry, 2008; COD 4306484). The relaxed volume is 0.8% larger. In the measured cell, the relaxed fractional coordinates put every atom within 0.04 Å of its measured place."], "notes_on_the_results": {"notes": ["Relaxed CsGeB₃O₇: space group Pna2_1, 48 atoms in the primitive cell, 13.80 Å³ per atom, 3.51 g/cm³", "Neighbours: Cs has 12 O at 2.99 to 3.88 Å and 1 Ge at 3.80 Å [2 more O at 4.22 to 4.24 Å]. Ge has 4 O (2 at 1.73 and 2 at 1.77 Å) [GeO₄ tetrahedron, angles 106 to 113°]. B1 has 4 O (1 at 1.46, 2 at 1.47 and 1 at 1.49 Å). B2 and B3 have 3 O at 1.35 to 1.40 Å. O1 and O2 have 2 B at 1.35 to 1.49 Å (123 to 125° apart) and 1 Cs at 2.99 to 3.17 Å. O3 and O5 have 1 B at 1.37 to 1.47 Å, 1 Ge at 1.73 to 1.77 Å (B–O–Ge 122 to 125°) and 2 Cs at 3.10 to 3.42 Å. O4 has 1 B at 1.46 Å, 1 Ge at 1.73 Å (B–O–Ge 122°) and 1 Cs at 3.31 Å. O6 has 2 B at 1.38 and 1.40 Å (118° apart) and 2 Cs at 3.28 and 3.56 Å. O7 has 1 B at 1.37 Å, 1 Ge at 1.77 Å (B–O–Ge 137°) and 3 Cs (1 at 3.30, 1 at 3.80 and 1 at 3.88 Å). The shortest Cs–B distance is 3.39 Å.", "Formation energy: −2.402 eV per atom, from bcc Cs (space group Im-3m), Ge (space group Fd-3m), α-rhombohedral B (space group R-3m) and O₂ molecules.", "Magnetism: no moments survive from a start with parallel spins.", "Band gap (r²SCAN): 5.52 eV, direct, at Γ."]}, "run_times": {"this_calculation": ["The learned potential PET-MAD, first guess at the structure, which DFT may not use (48 atoms): 22 s on 4 vCPUs (AMD EPYC).", "r²SCAN single point, 2 runs (48 atoms): 13 s (16 k-points, spin-polarised) and 30 s (72 k-points) on 16 vCPUs (AMD EPYC).", "r²SCAN relaxation (48 atoms, 16 k-points, 7 steps): 18 s on 16 vCPUs (AMD EPYC).", "r²SCAN single point with band energies, 2 runs (48 atoms, 16 k-points): 10 s (bands at 4 k-points) and 32 s (bands at 47 k-points) on 16 vCPUs (AMD EPYC).", "Together these used 29 vCPU-minutes."]}}